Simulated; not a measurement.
{"material": "amorphous Ta₀.₆Sc₀.₄O₂.₁ on monolayer MoS₂", "family": "amorphous insulators on monolayer channels", "design": {"channel": "MoS2", "host": "Ta", "guest": "Sc", "share": 0.4, "nitrogen": 0}, "what": "one periodic stack of amorphous Ta₀.₆Sc₀.₄O₂.₁ and monolayer MoS₂, with two interfaces", "formula": "Mo12Sc14Ta22H8O80S24", "method": "A stack is periodic, with one perfect trigonal prismatic sheet of 12 formula units between the two faces of a film of the insulator. The film was melted and quenched alone by the learned potential PET-MAD, with every mass set to 25 u, and four hydrogens on each face, which extra anions balance (two H₂O in an oxide). Restraints kept it within 21 Å, the anions apart, and each hydrogen on an anion near its face. That potential, with D3's dispersion, laid the sheet on the film and set the stack's height. Then r²SCAN+rVV10 relaxed its atoms for up to about eight steps at Γ, and r²SCAN at one other k-point lined up the sheet and the film's middle by the potentials at their atoms. The insulator's edges are medians over 6 cells of the glass alone, which PET-MAD quenched and r²SCAN relaxed. They are from PBE0 with 1/ε∞ of exact exchange, in one snapshot of PET-MAD's zero-point and 300 K vibrations. The sheet is cut from the 2H crystal, as r²SCAN+rVV10 relaxes that. Its edges are the free sheet's in HSE06, each moved as spin–orbit coupling moves r²SCAN's. The code is our DFT code, but for the crystal, the spin–orbit shifts and the glass's ε∞, which are VASP's.", "check_against_measurements": {"summary": "This method failed its check, against 20 barriers for holes by photoemission on MoS₂ and WS₂ of one or more layers. A change of insulator was 1.31 eV off (root mean square), where 0.5 was allowed and predicting no change gives 1.28. The values were 1.0 eV off, and the worst, one each of TiO₂ and ZnO, 2.5 eV. Three changes of channel on silica were 0.95 eV off, against 0.57. Six conduction edges by internal photoemission were from 0.4 eV too low to 1.4 eV too high. These figures are from before hydrogen was tethered to the anions in the melt. The channel's gap, which the barrier for electrons subtracts, is unchecked, as are the density, the permittivity and the bonds.", "properties": {}}, "caveats": ["The barriers rest on the dipoles of the film's faces, which the potential and the assumed amount of hydrogen set, and the standard errors leave that out. The potential feels no long-range field, and nothing keeps a film unpolarised. So a stack's barriers are for the film's middle, between faces whose own can differ by 2 eV. An insulator that is grown on a sheet may meet it quite differently, and its screening of the sheet's gap isn't included.", "A stack has a gap if r²SCAN gives it over 0.3 eV at its one k-point. The others are averaged in, and the mean is unsound if they are the majority.", "By our own rule, a cell is partly crystallised if its cations' strongest Bragg peak is over half a perfect crystal's. Glassy ones have 0.15 to 0.4 of it, and some lie between.", "The hybrid's gaps of these glasses can miss those of real films by about 2 eV either way. Silica's is 9.9 eV against a measured 8.9 (Afanas'ev and Stesmans, 2000).", "The quick quench leaves defects in some films, such as molecules of water, or silicon with under four anions."], "this_stack": {"electron_barrier_ev": 1.966, "hole_barrier_ev": 1.831, "r2scan_gap_at_one_k_point_ev": 2.113}, "mean_of_all_stacks": {"electron_barrier_ev": 1.823, "hole_barrier_ev": 1.975, "percent_with_a_gap": 100.0}, "partly_crystallised": false, "strongest_bragg_peak_of_the_cations": 0.228, "closest_pair_across_without_hydrogen": {"atoms": "S–O", "angstrom": 2.87}, "hydrogens_on_no_anion": 0, "oxygens_with_two_or_more_hydrogens": 2, "quench_ps": 14.7, "structure_from_learned_potential": {"lattice_angstrom": [[11.0, 0.0, 0.0], [-5.5, 9.526, 0.0], [0.0, 0.0, 24.936]], "sites_fractional": [["Mo", 0.1631, 0.6614, 0.0621], ["S", 0.8302, 0.3284, 0.9994], ["S", 0.8308, 0.3283, 0.124], ["Mo", 0.3298, 0.9954, 0.0621], ["S", 0.9975, 0.6619, 0.9997], ["S", 0.997, 0.6614, 0.1245], ["Mo", 0.1641, 0.1607, 0.0622], ["S", 0.8319, 0.8287, 0.9997], ["S", 0.8302, 0.8281, 0.1242], ["Mo", 0.3297, 0.4936, 0.0619], ["S", 0.9981, 0.1611, 0.9996], ["S", 0.9974, 0.1615, 0.1244], ["Mo", 0.4966, 0.8291, 0.0615], ["S", 0.1635, 0.4946, 0.9995], ["S", 0.1627, 0.4926, 0.1238], ["Mo", 0.4966, 0.3275, 0.0616], ["S", 0.1638, 0.9947, 0.9999], ["S", 0.1639, 0.9949, 0.1248], ["Mo", 0.6635, 0.6622, 0.0614], ["S", 0.3299, 0.3273, 0.9995], ["S", 0.3308, 0.3279, 0.1245], ["Mo", 0.8312, 0.9949, 0.0618], ["S", 0.4941, 0.6607, 0.0], ["S", 0.4963, 0.6635, 0.1231], ["Mo", 0.6637, 0.1616, 0.0618], ["S", 0.3294, 0.8287, 0.9996], ["S", 0.3308, 0.8299, 0.1241], ["Mo", 0.8318, 0.4952, 0.0617], ["S", 0.4965, 0.1609, 0.9995], ["S", 0.4971, 0.1623, 0.1244], ["Mo", 0.9979, 0.8282, 0.0622], ["S", 0.664, 0.4949, 0.9995], ["S", 0.6649, 0.4952, 0.1229], ["Mo", 0.9963, 0.3269, 0.0616], ["S", 0.6643, 0.9951, 0.9994], ["S", 0.6646, 0.995, 0.1239], ["Sc", 0.6339, 0.2172, 0.5702], ["Sc", 0.2145, 0.4493, 0.2627], ["O", 0.3857, 0.5449, 0.3146], ["O", 0.5679, 0.3564, 0.5405], ["O", 0.264, 0.3787, 0.4528], ["O", 0.0321, 0.446, 0.2455], ["O", 0.0758, 0.4751, 0.4779], ["O", 0.1041, 0.4879, 0.8105], ["O", 0.0119, 0.2087, 0.59], ["O", 0.7358, 0.1213, 0.5454], ["O", 0.7929, 0.6862, 0.5566], ["Sc", 0.8199, 0.6987, 0.7505], ["O", 0.0689, 0.7133, 0.572], ["O", 0.2721, 0.2925, 0.5503], ["Sc", 0.3158, 0.8847, 0.698], ["O", 0.2472, 0.2872, 0.2601], ["O", 0.962, 0.6588, 0.2719], ["O", 0.9201, 0.9028, 0.7723], ["Ta", 0.6847, 0.1681, 0.7172], ["O", 0.2239, 0.0509, 0.3609], ["O", 0.3957, 0.2268, 0.4526], ["Sc", 0.5908, 0.7165, 0.4751], ["Ta", 0.8546, 0.0551, 0.5576], ["O", 0.9356, 0.4735, 0.3623], ["O", 0.8394, 0.3266, 0.755], ["Ta", 0.3838, 0.8, 0.4155], ["O", 0.0668, 0.0057, 0.2786], ["Sc", 0.4839, 0.4239, 0.2963], ["O", 0.7492, 0.9043, 0.6078], ["O", 0.2747, 0.8761, 0.2731], ["Ta", 0.2225, 0.4168, 0.7803], ["O", 0.3472, 0.495, 0.8464], ["O", 0.9474, 0.6764, 0.4753], ["O", 0.8334, 0.4225, 0.5637], ["Ta", 0.4314, 0.175, 0.3843], ["O", 0.6058, 0.5352, 0.4663], ["Ta", 0.9647, 0.0754, 0.7454], ["Sc", 0.1065, 0.8486, 0.3028], ["O", 0.079, 0.7521, 0.3776], ["Ta", 0.7674, 0.2875, 0.3906], ["O", 0.4379, 0.5657, 0.5255], ["O", 0.1517, 0.4419, 0.7165], ["O", 0.7908, 0.1429, 0.4192], ["O", 0.2169, 0.7565, 0.4613], ["O", 0.5623, 0.241, 0.7373], ["O", 0.3473, 0.3132, 0.3615], ["O", 0.8009, 0.0785, 0.7256], ["Ta", 0.0097, 0.534, 0.5955], ["O", 0.1998, 0.7201, 0.7406], ["O", 0.5266, 0.9732, 0.7252], ["O", 0.8593, 0.3231, 0.858], ["O", 0.3535, 0.2289, 0.6498], ["O", 0.9902, 0.0927, 0.3684], ["O", 0.3064, 0.6491, 0.2287], ["Ta", 0.8739, 0.0194, 0.4272], ["Ta", 0.9066, 0.4751, 0.2821], ["Ta", 0.7222, 0.7221, 0.6268], ["O", 0.8045, 0.2631, 0.3132], ["Sc", 0.3696, 0.6191, 0.5968], ["O", 0.8331, 0.4177, 0.4509], ["Ta", 0.4317, 0.3841, 0.5023], ["O", 0.5806, 0.1225, 0.3548], ["O", 0.5695, 0.0405, 0.2392], ["O", 0.0688, 0.2213, 0.7938], ["O", 0.9704, 0.1484, 0.4902], ["Ta", 0.2844, 0.4647, 0.3848], ["O", 0.1542, 0.4901, 0.5832], ["Sc", 0.4274, 0.8409, 0.2668], ["O", 0.0071, 0.9706, 0.575], ["Ta", 0.523, 0.7812, 0.7259], ["O", 0.5362, 0.5961, 0.6243], ["O", 0.724, 0.3773, 0.2471], ["O", 0.6204, 0.6968, 0.8971], ["O", 0.3269, 0.3177, 0.7609], ["Sc", 0.1621, 0.1518, 0.6126], ["O", 0.9245, 0.6053, 0.7721], ["O", 0.5672, 0.8194, 0.8033], ["O", 0.4113, 0.5972, 0.7539], ["O", 0.401, 0.7465, 0.6671], ["O", 0.6058, 0.7931, 0.2621], ["O", 0.518, 0.8555, 0.4663], ["Ta", 0.3801, 0.2103, 0.7212], ["O", 0.3592, 0.7693, 0.561], ["Ta", 0.962, 0.8416, 0.518], ["O", 0.9861, 0.5247, 0.6684], ["O", 0.6815, 0.7814, 0.7025], ["O", 0.6451, 0.5932, 0.7951], ["O", 0.2652, 0.9291, 0.6281], ["O", 0.4547, 0.6401, 0.4106], ["O", 0.464, 0.2218, 0.2987], ["Sc", 0.1684, 0.9101, 0.4282], ["Sc", 0.5927, 0.7206, 0.3418], ["Sc", 0.7549, 0.509, 0.504], ["O", 0.3796, 0.9855, 0.4134], ["O", 0.4634, 0.831, 0.3458], ["Ta", 0.044, 0.5451, 0.7459], ["O", 0.1315, 0.3458, 0.3373], ["O", 0.2128, 0.5962, 0.3903], ["O", 0.7969, 0.8913, 0.5025], ["O", 0.4514, 0.06, 0.5466], ["Ta", 0.5295, 0.6413, 0.8303], ["O", 0.6875, 0.2046, 0.647], ["O", 0.6207, 0.3358, 0.3924], ["O", 0.9965, 0.9335, 0.4476], ["Ta", 0.29, 0.891, 0.5583], ["Ta", 0.0382, 0.5854, 0.4315], ["Sc", 0.1223, 0.3426, 0.5184], ["O", 0.5225, 0.5384, 0.2228], ["O", 0.1688, 0.9331, 0.5117], ["O", 0.278, 0.0237, 0.7366], ["Ta", 0.6158, 0.1915, 0.2809], ["O", 0.0739, 0.1061, 0.6862], ["O", 0.8242, 0.6714, 0.6706], ["Ta", 0.1542, 0.1629, 0.3206], ["O", 0.6404, 0.5783, 0.328], ["O", 0.7249, 0.8481, 0.402], ["H", 0.5817, 0.5327, 0.1952], ["H", 0.2286, 0.6553, 0.2138], ["H", 0.6919, 0.8647, 0.2464], ["H", 0.5625, 0.6403, 0.2323], ["H", 0.9606, 0.387, 0.8531], ["H", 0.7104, 0.7464, 0.9143], ["H", 0.8346, 0.3232, 0.7957], ["H", 0.827, 0.3747, 0.8791]]}, "structure_after_r2scan": {"lattice_angstrom": [[11.0, 0.0, 0.0], [-5.5, 9.526, 0.0], [0.0, 0.0, 24.936]], "sites_fractional": [["Mo", 0.1592, 0.6813, 0.0594], ["S", 0.8254, 0.3482, 0.9963], ["S", 0.8264, 0.3474, 0.1218], ["Mo", 0.3254, 0.015, 0.0594], ["S", 0.9929, 0.6811, 0.9966], ["S", 0.9929, 0.6813, 0.1222], ["Mo", 0.1587, 0.181, 0.0589], ["S", 0.8265, 0.848, 0.9965], ["S", 0.825, 0.8479, 0.1215], ["Mo", 0.3254, 0.5146, 0.0589], ["S", 0.9926, 0.1813, 0.996], ["S", 0.992, 0.181, 0.1215], ["Mo", 0.4922, 0.849, 0.059], ["S", 0.1589, 0.5149, 0.9962], ["S", 0.1581, 0.5125, 0.1211], ["Mo", 0.4917, 0.3474, 0.0589], ["S", 0.159, 0.0143, 0.9966], ["S", 0.1586, 0.0148, 0.1221], ["Mo", 0.6582, 0.6817, 0.0585], ["S", 0.3255, 0.3479, 0.9961], ["S", 0.3247, 0.3473, 0.1215], ["Mo", 0.8258, 0.0149, 0.0586], ["S", 0.4903, 0.6818, 0.9967], ["S", 0.4922, 0.6829, 0.1209], ["Mo", 0.6592, 0.1817, 0.0591], ["S", 0.3251, 0.8484, 0.9966], ["S", 0.3261, 0.8489, 0.122], ["Mo", 0.8268, 0.5146, 0.0593], ["S", 0.4919, 0.181, 0.9965], ["S", 0.4927, 0.1819, 0.122], ["Mo", 0.9927, 0.8477, 0.0593], ["S", 0.6594, 0.5141, 0.9965], ["S", 0.6596, 0.5148, 0.1207], ["Mo", 0.9918, 0.3473, 0.0586], ["S", 0.6589, 0.0152, 0.9961], ["S", 0.6602, 0.0151, 0.1213], ["Sc", 0.6283, 0.2037, 0.5705], ["Sc", 0.2258, 0.4544, 0.2629], ["O", 0.3923, 0.5479, 0.315], ["O", 0.5675, 0.3468, 0.5414], ["O", 0.2668, 0.3757, 0.4534], ["O", 0.0413, 0.4508, 0.2476], ["O", 0.0824, 0.479, 0.4832], ["O", 0.0986, 0.4703, 0.8118], ["O", 0.0079, 0.2026, 0.5922], ["O", 0.7337, 0.113, 0.5443], ["O", 0.7947, 0.6832, 0.5568], ["Sc", 0.8188, 0.6836, 0.7506], ["O", 0.0823, 0.6925, 0.5748], ["O", 0.2728, 0.2844, 0.551], ["Sc", 0.3105, 0.8655, 0.6972], ["O", 0.2554, 0.2894, 0.2615], ["O", 0.9738, 0.6638, 0.2767], ["O", 0.9167, 0.8874, 0.7734], ["Ta", 0.6776, 0.1489, 0.7173], ["O", 0.2291, 0.0529, 0.3629], ["O", 0.3958, 0.2197, 0.4531], ["Sc", 0.5916, 0.7085, 0.4768], ["Ta", 0.853, 0.0486, 0.5591], ["O", 0.9454, 0.4776, 0.3652], ["O", 0.8336, 0.3092, 0.7539], ["Ta", 0.3881, 0.8009, 0.4159], ["O", 0.0716, 0.0074, 0.2814], ["Sc", 0.4882, 0.4236, 0.295], ["O", 0.7447, 0.895, 0.6082], ["O", 0.2863, 0.8847, 0.2779], ["Ta", 0.216, 0.3969, 0.7828], ["O", 0.3433, 0.4745, 0.8479], ["O", 0.9515, 0.6752, 0.4783], ["O", 0.8313, 0.4094, 0.5645], ["Ta", 0.439, 0.1746, 0.3843], ["O", 0.6083, 0.5268, 0.4679], ["Ta", 0.9597, 0.059, 0.7463], ["Sc", 0.1165, 0.854, 0.3075], ["O", 0.0947, 0.7567, 0.3827], ["Ta", 0.7748, 0.2901, 0.392], ["O", 0.4398, 0.5576, 0.5259], ["O", 0.147, 0.4218, 0.7183], ["O", 0.7964, 0.1444, 0.4204], ["O", 0.2272, 0.7628, 0.4675], ["O", 0.5546, 0.2216, 0.7362], ["O", 0.3554, 0.3161, 0.3623], ["O", 0.7947, 0.0595, 0.7263], ["Ta", 0.0112, 0.5125, 0.5963], ["O", 0.1946, 0.7021, 0.741], ["O", 0.5194, 0.9547, 0.7274], ["O", 0.8376, 0.3409, 0.8579], ["O", 0.3497, 0.2134, 0.6496], ["O", 0.9995, 0.1003, 0.3707], ["O", 0.311, 0.656, 0.2293], ["Ta", 0.8781, 0.02, 0.4278], ["Ta", 0.9159, 0.4789, 0.2847], ["Ta", 0.7235, 0.715, 0.628], ["O", 0.8132, 0.2685, 0.3148], ["Sc", 0.3744, 0.6084, 0.5985], ["O", 0.8412, 0.4202, 0.4525], ["Ta", 0.434, 0.3764, 0.5029], ["O", 0.5888, 0.1242, 0.3553], ["O", 0.5789, 0.0454, 0.2396], ["O", 0.0617, 0.2021, 0.7959], ["O", 0.9729, 0.1437, 0.4921], ["Ta", 0.2933, 0.4654, 0.386], ["O", 0.1619, 0.4762, 0.5854], ["Sc", 0.4353, 0.8459, 0.2678], ["O", 0.0016, 0.966, 0.5761], ["Ta", 0.5199, 0.7665, 0.7283], ["O", 0.5405, 0.5814, 0.6244], ["O", 0.7323, 0.3835, 0.2495], ["O", 0.6194, 0.6767, 0.8972], ["O", 0.321, 0.2981, 0.7625], ["Sc", 0.1588, 0.1445, 0.6134], ["O", 0.9187, 0.5854, 0.7726], ["O", 0.5656, 0.8008, 0.8054], ["O", 0.4065, 0.5806, 0.7558], ["O", 0.3975, 0.729, 0.6691], ["O", 0.608, 0.7927, 0.2616], ["O", 0.5218, 0.8495, 0.4663], ["Ta", 0.3717, 0.1909, 0.7211], ["O", 0.3759, 0.7635, 0.562], ["Ta", 0.9597, 0.8408, 0.5175], ["O", 0.9837, 0.5047, 0.6691], ["O", 0.6774, 0.7664, 0.7033], ["O", 0.6421, 0.5746, 0.7944], ["O", 0.2754, 0.9164, 0.6259], ["O", 0.4654, 0.6339, 0.4105], ["O", 0.4699, 0.2225, 0.3001], ["Sc", 0.179, 0.9174, 0.433], ["Sc", 0.5995, 0.7205, 0.3416], ["Sc", 0.7584, 0.5033, 0.5073], ["O", 0.3867, 0.9844, 0.4125], ["O", 0.4682, 0.8273, 0.3467], ["Ta", 0.0403, 0.5267, 0.7464], ["O", 0.1403, 0.3504, 0.3377], ["O", 0.2221, 0.5983, 0.3957], ["O", 0.7967, 0.8879, 0.5021], ["O", 0.4502, 0.0469, 0.5418], ["Ta", 0.5251, 0.6199, 0.8304], ["O", 0.6802, 0.1805, 0.6467], ["O", 0.6262, 0.3357, 0.3951], ["O", 0.0004, 0.9327, 0.4474], ["Ta", 0.2941, 0.8743, 0.5557], ["Ta", 0.0449, 0.5875, 0.4355], ["Sc", 0.1269, 0.3374, 0.5192], ["O", 0.5102, 0.5401, 0.2224], ["O", 0.1634, 0.9248, 0.5159], ["O", 0.2706, 0.0039, 0.7353], ["Ta", 0.6246, 0.1959, 0.2816], ["O", 0.0728, 0.0936, 0.6878], ["O", 0.8317, 0.6687, 0.6705], ["Ta", 0.1615, 0.166, 0.3222], ["O", 0.6453, 0.5766, 0.3267], ["O", 0.7334, 0.8504, 0.4005], ["H", 0.5657, 0.5345, 0.1931], ["H", 0.2299, 0.6586, 0.2159], ["H", 0.6946, 0.8614, 0.2451], ["H", 0.554, 0.643, 0.2326], ["H", 0.9402, 0.389, 0.8552], ["H", 0.712, 0.7467, 0.9085], ["H", 0.8216, 0.3137, 0.7938], ["H", 0.817, 0.416, 0.8625]]}, "definitions": "The barrier for holes is the channel's valence edge less the insulator's, and that for electrons is the insulator's conduction edge less the channel's. By our own rule, the glass's valence edge passes over one filled level for every 20 anions, which in oxides usually puts it 0.2 to 0.7 eV under the highest, and with nitrogen can put it further. Its conduction edge passes over up to as many empty levels that are spread over fewer than ten atoms.", "run_times": ["r²SCAN and HSE06 on the channel in our DFT code, 2 runs (3 to 12 atoms): 8 to 30 s each on 16 vCPUs (AMD EPYC, Intel Xeon).", "melt, quench and vibrations of the glass with PET-MAD, 6 runs (99 atoms): 2,067 to 2,148 s each on 4 vCPUs (AMD EPYC).", "r²SCAN relaxation of the glass in our DFT code, 6 runs (99 atoms): 135 to 538 s each on 16 vCPUs (AMD EPYC, Intel Xeon).", "levels of the glass in our DFT code, once with HSE06 and twice with dielectric-dependent PBE0, 6 runs (99 atoms): 218 to 419 s each on 16 vCPUs (AMD EPYC).", "melt and quench of the film with PET-MAD, 16 runs (124 atoms): 1,950 to 2,430 s each on 4 vCPUs (AMD EPYC).", "relaxation of the sheet on the film with PET-MAD and D3, 16 runs (160 atoms): 234 to 647 s each on 4 vCPUs (AMD EPYC, Intel Xeon).", "r²SCAN+rVV10 relaxation of the stack in our DFT code, 16 runs (160 atoms): 65 to 120 s each on 16 vCPUs (AMD EPYC, Intel Xeon)."]}